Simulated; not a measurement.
{"formula": "AgAu5Ge", "space_group": "P4/mmm", "property": "electric field gradients and quadrupole couplings", "method": {"name": "r²SCAN", "program": "dft", "known_error": "In our tests on 74 crystals, 83 quadrupole couplings of various elements lay typically 10% from the measured ones, and within 25% four times in five, though small ones can be far off."}, "notes": ["Spin–orbit coupling is left out, which can move the gradients at and beside Au. In our tests it moved some heavy elements' by next to nothing, and Bi's in Bi₂Se₃ by over half."], "caution": "Some of these results are doubtful; see the notes after them.", "structure": {"cell": {"a": 4.286, "c": 6.946}, "sites": [["Ag", "1a", 0, 0, 0], ["Au", "1c", 0.5, 0.5, 0], ["Au", "4i", 0, 0.5, 0.281], ["Ge", "1d", 0.5, 0.5, 0.5]], "relaxed_in": "r²SCAN", "starting_structure": "a calculated one from the Alexandria database"}, "values": {"sites": null}, "ground_state": {"method": "r²SCAN", "program": "dft", "energy_above_hull_meV_per_atom": 55, "magnetic_order": "none"}, "notes_on_the_results": {"notes": ["The gradients are for atoms at rest. Vzz is the tensor's principal value of largest size, in 10²¹ V/m², and η its asymmetry. C_Q is the size of eQVzz/h, for ¹⁹⁷Au, which has spin 3/2 and Q = +547 mb (Stone, IAEA, INDC(NDS)-0833, 2021). A site's number counts its element's sites in the structure's order. None is given as a value, since a gradient at Au didn't settle.", "The gradient at Au1 didn't settle, since its Vzz of about +1.07 changes by 0.31 on a coarser mesh of k-points.", "At Au2, Vzz = +6.96 at right angles to c and η = 0.54, so ¹⁹⁷Au has C_Q = 92.0 MHz and its NQR line at 48.2 MHz.", "By Löwdin's projections, Au2's d orbitals hold 9.72 electrons, and dxy + dx²−y² − (dxz + dyz)/2 − dz² is −0.09, with z along the axis of Vzz. These counts move charge from anions to cations, so they compare only between sites with like neighbours, and to about 0.03 electron. A positive imbalance makes Vzz more positive, but uneven p orbitals, which aren't counted, often outweigh it.", "Vzz at other sites: Ag +1.35, Ge +4.66.", "At another element's site that isn't called unsure, a coarser mesh of k-points may change the gradient by up to a quarter, or by 0.04 × 10²¹ V/m² where it is small."]}, "run_times": {"this_property": ["r²SCAN single point with electric field gradients (7 atoms, 3,072 k-points, 800 eV cutoff): 30 s on 16 vCPUs (AMD EPYC).", "r²SCAN single point with electric field gradients (7 atoms, 1,440 k-points, 800 eV cutoff): 48 s on 4 vCPUs (AMD EPYC).", "r²SCAN single point (7 atoms, 640 k-points): 18 s on 4 vCPUs (AMD EPYC).", "Together these used 12 vCPU-minutes."]}}